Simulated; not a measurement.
{"material": "amorphous Sc₂Sn₂O₇ on Si", "family": "amorphous insulators on silicon, germanium and other cubic channels", "design": {"channel": "Si", "host": "Sc", "guest": "Sn", "share": 0.5, "nitrogen": 0}, "what": "one cell of amorphous Sc₂Sn₂O₇", "formula": "Sc20Sn20O70", "method": "Quenched from the melt with the learned potential PET-MAD, which also gave the vibrations, and relaxed with its cell in r²SCAN (our DFT code). The gap with vibrations is from one snapshot, so its difference from the gap at rest is noisy. A gap is at Γ. It passes over one filled level for every 20 anions, and up to as many empty ones that are spread over fewer than ten atoms. The optical permittivity is from r²SCAN in VASP.", "check_against_measurements": {"summary": "This method failed its check, against internal photoemission from one group on 12 channels and photoemission from seven groups on silicon. Between channels, a change in the insulator's conduction edge over the channel's valence edge was 0.68 eV off (root mean square), where 0.5 was allowed and predicting no change gives 0.70. A change of insulator was 0.69 eV off for electrons, against 0.64, and 0.87 for holes, against 0.92. Without silica, both were about twice as far off as predicting no change. Against internal photoemission, the conduction edges of insulators other than silica lay 0.5 eV too low on silicon, on average, and 0.5 eV too high on germanium. Barriers for holes were 0.7 eV too high on average, and Al₂O₃'s and HfO₂'s on silicon 0.9 to 2.3 eV too high. Nine of the alloy channels weren't compared, SiGe among them. The channel's gap, which the barrier for electrons subtracts, is unchecked, as are the density, the permittivity and the bonds.", "properties": {}}, "caveats": ["By our own rule, a cell is partly crystallised if its cations' strongest Bragg peak is over half a perfect crystal's. Glassy ones have 0.15 to 0.4 of it, and some lie between.", "The hybrid's gaps of these glasses can miss those of real films by about 2 eV either way. Silica's is 9.9 eV against a measured 8.9 (Afanas'ev and Stesmans, 2000)."], "quench_ps": 14.4, "partly_crystallised": false, "density_g_cm3": 4.996, "optical_permittivity_zz": 3.964, "gap_ev": {"r2scan": 2.672, "hse06": 3.741, "dielectric_dependent_pbe0": 4.506, "dielectric_dependent_pbe0_with_vibrations": 4.234}, "cations": {"Sc": {"anions_around": 6.35, "median_bond_angstrom": 2.156}, "Sn": {"anions_around": 5.65, "median_bond_angstrom": 2.062}}, "largest_force_left_ev_angstrom": 0.031, "structure_from_learned_potential": {"lattice_angstrom": [[11.387, 0.0, 0.0], [0.0, 11.387, 0.0], [0.0, 0.0, 11.387]], "sites_fractional": [["O", 0.0636, 0.0454, 0.8756], ["Sc", 0.9494, 0.8432, 0.4151], ["O", 0.1863, 0.8599, 0.0659], ["O", 0.2163, 0.4248, 0.2361], ["Sc", 0.7058, 0.8954, 0.2876], ["O", 0.3956, 0.7832, 0.8077], ["Sc", 0.3518, 0.497, 0.1372], ["O", 0.129, 0.0732, 0.1541], ["O", 0.9401, 0.1631, 0.5005], ["Sn", 0.5581, 0.7209, 0.7266], ["O", 0.9675, 0.7987, 0.7636], ["Sn", 0.7035, 0.429, 0.5653], ["O", 0.2348, 0.6328, 0.137], ["Sn", 0.6043, 0.5339, 0.2741], ["O", 0.7237, 0.2799, 0.0835], ["O", 0.0004, 0.5488, 0.7072], ["O", 0.8651, 0.0239, 0.697], ["Sn", 0.7174, 0.9425, 0.6303], ["Sc", 0.082, 0.0919, 0.4434], ["O", 0.3105, 0.7862, 0.3286], ["O", 0.7775, 0.273, 0.7759], ["Sc", 0.8192, 0.1918, 0.6209], ["Sc", 0.9588, 0.1314, 0.2146], ["O", 0.6532, 0.1111, 0.6481], ["Sn", 0.0093, 0.2229, 0.9434], ["O", 0.5976, 0.0986, 0.9466], ["O", 0.8385, 0.7782, 0.2966], ["O", 0.3497, 0.0069, 0.1667], ["Sc", 0.1989, 0.2514, 0.1772], ["Sn", 0.5505, 0.3098, 0.102], ["O", 0.2525, 0.0105, 0.3937], ["O", 0.5636, 0.3454, 0.6417], ["Sn", 0.8763, 0.6775, 0.6811], ["O", 0.4031, 0.0102, 0.5975], ["O", 0.5799, 0.904, 0.7402], ["Sn", 0.4946, 0.9896, 0.0601], ["O", 0.4361, 0.8052, 0.0684], ["Sn", 0.1782, 0.2697, 0.6699], ["O", 0.2128, 0.9095, 0.7366], ["Sn", 0.2474, 0.9436, 0.5587], ["O", 0.9847, 0.5017, 0.3952], ["Sc", 0.8924, 0.4108, 0.7697], ["Sn", 0.5335, 0.5339, 0.919], ["O", 0.9722, 0.5436, 0.1728], ["O", 0.5756, 0.3568, 0.2762], ["O", 0.1948, 0.2049, 0.9731], ["O", 0.4835, 0.7068, 0.5702], ["Sn", 0.1183, 0.5832, 0.2597], ["Sn", 0.0286, 0.956, 0.7239], ["O", 0.0271, 0.2867, 0.1139], ["O", 0.5436, 0.4932, 0.0959], ["O", 0.247, 0.7694, 0.5559], ["O", 0.3701, 0.5701, 0.973], ["Sc", 0.3578, 0.6506, 0.4653], ["O", 0.3702, 0.3179, 0.0775], ["O", 0.8779, 0.3731, 0.5904], ["O", 0.7606, 0.5182, 0.1922], ["O", 0.1707, 0.6959, 0.8754], ["O", 0.0738, 0.7521, 0.3051], ["O", 0.5444, 0.1418, 0.1711], ["O", 0.016, 0.9823, 0.3204], ["O", 0.9006, 0.1145, 0.0357], ["O", 0.286, 0.3511, 0.7821], ["Sc", 0.8573, 0.6072, 0.3126], ["O", 0.0601, 0.9267, 0.5452], ["O", 0.7608, 0.5346, 0.7031], ["Sc", 0.1746, 0.8946, 0.2522], ["Sn", 0.8738, 0.3947, 0.1244], ["Sc", 0.6837, 0.2148, 0.323], ["O", 0.7275, 0.7648, 0.6556], ["O", 0.7265, 0.2732, 0.4776], ["O", 0.4473, 0.1625, 0.7689], ["O", 0.081, 0.2271, 0.3294], ["O", 0.3235, 0.2315, 0.308], ["O", 0.6206, 0.7162, 0.2642], ["Sc", 0.9511, 0.3232, 0.4248], ["Sn", 0.4149, 0.0793, 0.3136], ["Sc", 0.399, 0.4371, 0.6509], ["Sn", 0.4585, 0.7758, 0.2438], ["O", 0.911, 0.3837, 0.9484], ["O", 0.7721, 0.9247, 0.4653], ["O", 0.4053, 0.4743, 0.4812], ["O", 0.858, 0.2932, 0.2748], ["O", 0.5332, 0.3472, 0.9136], ["O", 0.244, 0.5643, 0.642], ["O", 0.6287, 0.6728, 0.8837], ["O", 0.9536, 0.6882, 0.5208], ["O", 0.1534, 0.1047, 0.6217], ["Sc", 0.2806, 0.3722, 0.4132], ["Sc", 0.4878, 0.1768, 0.582], ["Sc", 0.6186, 0.2138, 0.811], ["Sn", 0.2487, 0.7211, 0.7267], ["O", 0.0305, 0.2782, 0.7731], ["O", 0.7796, 0.0715, 0.248], ["O", 0.3608, 0.0278, 0.9366], ["O", 0.7076, 0.5367, 0.4254], ["O", 0.5373, 0.1445, 0.4179], ["O", 0.4319, 0.5888, 0.2789], ["Sc", 0.4217, 0.9759, 0.7689], ["Sc", 0.3581, 0.251, 0.9021], ["O", 0.6537, 0.9312, 0.1073], ["O", 0.4849, 0.5503, 0.7504], ["Sc", 0.7326, 0.0919, 0.0732], ["Sn", 0.2875, 0.7283, 0.9964], ["Sn", 0.192, 0.0211, 0.9994], ["Sn", 0.0805, 0.5488, 0.5465], ["O", 0.1211, 0.3688, 0.5339], ["O", 0.2022, 0.5626, 0.4152], ["O", 0.5225, 0.9282, 0.3122], ["O", 0.3314, 0.274, 0.5656]]}, "structure_after_r2scan": {"lattice_angstrom": [[11.226, -0.166, 0.257], [-0.166, 11.281, 0.004], [0.257, 0.004, 11.538]], "sites_fractional": [["O", 0.0508, 0.0405, 0.8751], ["Sc", 0.9466, 0.8453, 0.4162], ["O", 0.1855, 0.8559, 0.06], ["O", 0.2209, 0.4247, 0.2393], ["Sc", 0.7031, 0.8959, 0.2933], ["O", 0.3722, 0.7752, 0.8152], ["Sc", 0.3567, 0.4997, 0.1356], ["O", 0.134, 0.0729, 0.1473], ["O", 0.9455, 0.1626, 0.5041], ["Sn", 0.5464, 0.7236, 0.7342], ["O", 0.0, 0.7927, 0.7436], ["Sn", 0.7101, 0.4326, 0.5647], ["O", 0.2452, 0.6388, 0.1401], ["Sn", 0.6045, 0.5378, 0.2768], ["O", 0.7249, 0.2796, 0.0933], ["O", 0.0052, 0.5558, 0.7059], ["O", 0.861, 0.0215, 0.6984], ["Sn", 0.7111, 0.943, 0.6308], ["Sc", 0.0893, 0.095, 0.4394], ["O", 0.3092, 0.7847, 0.3378], ["O", 0.7769, 0.2727, 0.7774], ["Sc", 0.8214, 0.1938, 0.6221], ["Sc", 0.9596, 0.1288, 0.2137], ["O", 0.6528, 0.113, 0.6452], ["Sn", 0.011, 0.2273, 0.9427], ["O", 0.6006, 0.0924, 0.9468], ["O", 0.8369, 0.7811, 0.2995], ["O", 0.3534, 0.9875, 0.1793], ["Sc", 0.2033, 0.2518, 0.1787], ["Sn", 0.5498, 0.3104, 0.1032], ["O", 0.2554, 0.0108, 0.395], ["O", 0.5655, 0.3456, 0.637], ["Sn", 0.8776, 0.6802, 0.6793], ["O", 0.4005, 0.0112, 0.5957], ["O", 0.5663, 0.9066, 0.7407], ["Sn", 0.49, 0.9833, 0.0556], ["O", 0.4381, 0.7994, 0.066], ["Sn", 0.1785, 0.2733, 0.6676], ["O", 0.2124, 0.9141, 0.7366], ["Sn", 0.248, 0.9369, 0.5531], ["O", 0.9888, 0.4992, 0.3921], ["Sc", 0.8927, 0.4128, 0.7739], ["Sn", 0.5394, 0.5307, 0.9176], ["O", 0.9819, 0.5451, 0.1728], ["O", 0.57, 0.3599, 0.2755], ["O", 0.1929, 0.1993, 0.9559], ["O", 0.4812, 0.7157, 0.5783], ["Sn", 0.1255, 0.5826, 0.2629], ["Sn", 0.0299, 0.9687, 0.7164], ["O", 0.0353, 0.2921, 0.1077], ["O", 0.55, 0.494, 0.0918], ["O", 0.2323, 0.7637, 0.5641], ["O", 0.371, 0.5614, 0.9693], ["Sc", 0.3569, 0.6573, 0.4739], ["O", 0.3679, 0.314, 0.0773], ["O", 0.8841, 0.3776, 0.593], ["O", 0.7655, 0.5213, 0.1955], ["O", 0.156, 0.6728, 0.891], ["O", 0.0713, 0.749, 0.3052], ["O", 0.5397, 0.1404, 0.1683], ["O", 0.0202, 0.9832, 0.3197], ["O", 0.9028, 0.1153, 0.0401], ["O", 0.2874, 0.3539, 0.7776], ["Sc", 0.865, 0.6108, 0.3122], ["O", 0.0604, 0.929, 0.5404], ["O", 0.7628, 0.5346, 0.706], ["Sc", 0.1799, 0.8939, 0.2473], ["Sn", 0.8812, 0.3988, 0.1251], ["Sc", 0.6866, 0.2235, 0.3192], ["O", 0.7302, 0.7704, 0.6714], ["O", 0.7422, 0.2794, 0.4717], ["O", 0.4419, 0.1595, 0.77], ["O", 0.0778, 0.2254, 0.3222], ["O", 0.3242, 0.2287, 0.308], ["O", 0.6184, 0.7198, 0.2662], ["Sc", 0.9472, 0.3206, 0.4215], ["Sn", 0.4202, 0.0782, 0.3139], ["Sc", 0.401, 0.4449, 0.6484], ["Sn", 0.4558, 0.7779, 0.2408], ["O", 0.9115, 0.3862, 0.9496], ["O", 0.7705, 0.9233, 0.4687], ["O", 0.4149, 0.4828, 0.4806], ["O", 0.8623, 0.2942, 0.2706], ["O", 0.539, 0.3432, 0.9141], ["O", 0.2423, 0.5635, 0.6418], ["O", 0.6212, 0.6833, 0.8862], ["O", 0.9469, 0.6828, 0.5163], ["O", 0.1486, 0.1052, 0.6261], ["Sc", 0.2923, 0.3769, 0.4101], ["Sc", 0.4878, 0.1785, 0.5815], ["Sc", 0.6157, 0.2057, 0.8115], ["Sn", 0.2053, 0.7185, 0.7348], ["O", 0.0284, 0.2802, 0.7725], ["O", 0.7764, 0.0722, 0.2499], ["O", 0.3573, 0.0209, 0.9407], ["O", 0.709, 0.539, 0.4251], ["O", 0.5391, 0.1514, 0.4168], ["O", 0.4306, 0.5873, 0.2759], ["Sc", 0.4024, 0.9724, 0.7678], ["Sc", 0.3566, 0.2583, 0.8982], ["O", 0.6464, 0.9302, 0.1134], ["O", 0.4963, 0.5454, 0.7513], ["Sc", 0.7294, 0.0907, 0.0771], ["Sn", 0.2895, 0.7228, 0.9867], ["Sn", 0.18, 0.0155, 0.9895], ["Sn", 0.0792, 0.5433, 0.5424], ["O", 0.1237, 0.3649, 0.5296], ["O", 0.2078, 0.562, 0.4154], ["O", 0.5212, 0.9259, 0.3251], ["O", 0.3343, 0.2779, 0.5627]]}, "run_times": ["r²SCAN and HSE06 on the channel's crystal in our DFT code (8 atoms): 26 s on 16 vCPUs (Intel Xeon).", "melt, quench and vibrations of the glass with PET-MAD, 6 runs (110 atoms): 2,367 to 4,949 s each on 4 vCPUs (AMD EPYC).", "r²SCAN relaxation of the glass in our DFT code, 6 runs (110 atoms): 185 to 1,303 s each on 16 vCPUs (AMD EPYC, Intel Xeon).", "levels of the glass in our DFT code, once with HSE06 and twice with dielectric-dependent PBE0, 6 runs (110 atoms): 324 to 819 s each on 16 vCPUs (AMD EPYC, Intel Xeon).", "melt and quench of the insulator on the channel with PET-MAD, 10 runs (225 atoms): 967 to 1,393 s each on 16 vCPUs (AMD EPYC).", "r²SCAN relaxation of the stack in our DFT code, 10 runs (225 atoms): 146 to 430 s each on 16 vCPUs (AMD EPYC, Intel Xeon)."]}